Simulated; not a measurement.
{"formula": "MgSe2O5", "space_group": "Pbcn", "property": "point defect", "of": {"defect": "C on O's site", "site": ["O", "4c", 0, 0.4315, 0.25]}, "method": {"name": "HSE06 supercell at one k-point, with the atoms held where r²SCAN left them after a search in PBEsol, and corrected for its size", "program": "VASP 6.6.1, with our DFT code for the band gap and the permittivities, and pydefect 0.10.1 for the correction", "known_error": "Only two deep acceptors' levels were checked, which were 0.06 and 0.13 eV deeper than measured."}, "notes": ["VASP then ran HSE06 on six of the defect's structures and on the perfect cell, with the atoms held. Those are the states that were stable in r²SCAN or might become so, and the hybrid hasn't tested any other charge. The valence-band top is the perfect cell's highest level, moved by r²SCAN's step from its k-point to the true top, and the gap of 4.4 eV is HSE06's by our DFT code.", "Only the nearest neighbours are listed, so longer bonds may be left out.", "The remaining notes are on the crystal's structure and ground state.", "The gap in r²SCAN is typically 20 to 30% too narrow, by our tests."], "caution": "Some of these results are doubtful; see the notes after them.", "structure": {"cell": {"a": 6.825, "b": 10.39, "c": 6.044}, "sites": [["Mg", "4c", 0, 0.0601, 0.25], ["Se", "8d", 0.1329, 0.3456, 0.0304], ["O", "4c", 0, 0.4315, 0.25], ["O", "8d", 0.1576, 0.0679, 0.5477], ["O", "8d", 0.1912, 0.2086, 0.1572]], "relaxed_in": "r²SCAN", "starting_structure": "a calculated one from the Materials Project"}, "values": {"host_band_gap_eV": 4.4, "stable_charges": [2, 1, 0, -2], "further_charges_may_be_stable": true, "transition_levels": [{"charges": "+2/+1", "above_valence_band_eV": 1.19, "below_conduction_band_eV": 3.21}, {"charges": "+1/0", "above_valence_band_eV": 2.24, "below_conduction_band_eV": 2.16}, {"charges": "0/-2", "above_valence_band_eV": 2.62, "below_conduction_band_eV": 1.77}]}, "ground_state": {"method": "r²SCAN", "program": "our DFT code", "energy_above_hull_meV_per_atom": 0, "magnetic_order": "none"}, "notes_on_the_results": {"notes": ["Charges from +4 to −2 were calculated, in a supercell of 128 atoms whose images lie 12.4 Å apart. There, at one mean-value k-point, away from Γ, VASP relaxed 25 defect structures with PBEsol, and then, with r²SCAN, the best at each charge that the defect held. A relaxation stops, often at its first step in the second functional, once it is predicted to gain under 4 meV more in the first or 8 meV in the second, and that gain is counted. One that runs out of steps may have up to 50 meV left. The size correction (after Kumagai and Oba) uses a static permittivity of 6.8 to 11.4 by axis. Of three sites it is on the one that is lowest at a charge of −2, by 0.36 and 1.30 eV in PBEsol. Its other charges were started only there, and on another site its levels may differ.", "A charge of +3 isn't counted, since in r²SCAN the last carrier at +3 lies on the host, and is repelled by the defect.", "As the Fermi level rises through the gap, the defect's charge seems to go from +3 to +2, then +1, then 0, then −2. (+3/+2) isn't settled, and came out 0.66 eV above the valence-band top and 3.73 eV below the conduction-band bottom. (+2/+1) lies 1.19 eV above the valence-band top and 3.21 eV below the conduction-band bottom. (+1/0) lies 2.24 eV above the valence-band top and 2.16 eV below the conduction-band bottom. (0/−2) lies 2.62 eV above the valence-band top and 1.77 eV below the conduction-band bottom. It takes more than one electron at once (negative U), and there the charge −1 lies 0.19 eV higher.", "Counting from the valence-band top, the study from r²SCAN's energies, in the same gap, has (+3/+2) at 0.51 eV; (+2/+1) at 1.24 eV; (+1/0) at 2.27 eV; (0/−2) at 2.53 eV. Not all of that study's levels are settled.", "At a charge of −2, it has 1 O at 1.28 Å and 1 Se at 1.97 Å, where O had 2 Se at 1.84 Å (of which 1 Se is now 2.17 Å away), and lies 0.6 Å off the site, and one O atom has moved 1.8 Å towards the defect's site. At a charge of 0, it has 1 O at 1.25 Å and 1 Se at 1.79 Å, where O had 2 Se at 1.84 Å (of which 1 Se is now 4.06 Å away), and lies 1.6 Å off the site, and one Se atom has moved 1.1 Å off its site. At a charge of +1, with one unpaired electron and 59% of the atoms' spin on one Se, it has 1 O at 1.20 Å, where O had 2 Se at 1.84 Å (of which 2 Se are now 2.08 to 2.23 Å away), and lies 0.7 Å off the site, and 2 O atoms have moved 1.0 to 1.3 Å towards the defect's site. At a charge of +2, it has 1 O at 1.19 Å, where O had 2 Se at 1.84 Å (of which 2 Se are now 2.13 to 2.44 Å away), and lies 1.0 Å off the site, and one Se atom has moved 1.2 Å away from the defect's site. At a charge of +3, with one unpaired electron and 78% of the atoms' spin on one Se and one O, it has 1 O at 1.15 Å, where O had 2 Se at 1.84 Å (of which 2 Se are now 2.55 to 3.06 Å away), and lies 1.1 Å off the site, and one Se atom has moved 1.3 Å away from the defect's site.", "At a charge of +3, HSE06 leaves a force of 1.2 eV/Å, net of any in the perfect cell, on an atom, so that state might gain up to some tenths of an eV by relaxing.", "HSE06 often makes so wide a gap too narrow, by a few tenths of an eV or, in the widest, by over 2 eV, so levels may lie further from one edge or both than is given, and one just inside the true gap may be missed."]}, "run_times": {"this_property": ["Our DFT code, r²SCAN single point (32 atoms, 24 k-points): 16 s on 4 vCPUs (AMD EPYC).", "Our DFT code, HSE06 single point with band energies (32 atoms, 18 k-points, bands at 1 k-point): 92 s on 16 vCPUs (AMD EPYC).", "Our DFT code, r²SCAN single point with band energies (32 atoms, 75 k-points, bands at 4 k-points): 11 s on 16 vCPUs (AMD EPYC).", "Our DFT code, r²SCAN DFPT Γ-point phonons, permittivity and Born charges with their ground state (32 atoms, 24 k-points, further k-points of its own for the field's response): 2.1 min on 16 vCPUs (AMD EPYC).", "pydefect, finite-size charge corrections, 32 runs: 2 to 3 s each on 4 vCPUs (AMD EPYC), summing to 81 s.", "Its runs, timed or not, include those on the perfect crystal, and the semilocal search for the defect's structures."]}}